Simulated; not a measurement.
{"formula": "LiPaICl4", "space_group": "C2/m", "property": "effective masses", "method": {"name": "r²SCAN+rVV10 without spin–orbit coupling or phonons, as the bare bands' conductivity masses, averaged over each edge's carriers at 300 K", "program": "The DFT code and BoltzTraP2 26.3.1"}, "notes": ["A carrier's mass is the harmonic mean over directions.", "The distance to the next band is the least at one k-point, among the states within 0.1 eV of the edge.", "The masses are averaged over magnetic domains.", "The moments are held in their order, which a real crystal may have lost at 300 K. Another order, even of nearly the same energy, can halve or double a heavy mass.", "Values are capped at 50 mₑ. A heavier mass is only rough, and the interpolation's noise can make it far too light.", "In reality an actinide's 5f bands are much changed by spin–orbit coupling and by correlation, which are left out, so the figures for any edge that is made of them are only a rough guide.", "The remaining notes are on the crystal's structure and ground state.", "Few compounds of Pa have been made, so a missing competing phase is likelier than usual.", "A partly filled 5f shell has several states in r²SCAN, and a calculation can end in one that is up to 0.1 eV per atom above the lowest, with another gap and another ranking of the magnetic orders.", "r²SCAN puts the filled 5f levels of protactinium too high and the empty ones too low, so the real gap may be much wider than r²SCAN's, as it was by 1.5 to 2 eV in our tests of three dioxides.", "With spin–orbit coupling a gap in r²SCAN+rVV10 is usually too narrow, so it needn't be nearer the real one than the gap without.", "r²SCAN+rVV10 can choose the wrong magnetic order, or give one to a crystal that really has none."], "caution": "Some of these results are doubtful; see the notes after them.", "structure": {"cell": {"a": 12.243, "b": 8.565, "c": 7.996, "beta": 100.71}, "sites": [["Li", "4i", 0.1226, 0, 0.3341], ["Pa", "4i", 0.2834, 0, 0.8898], ["I", "4i", 0.4665, 0, 0.2172], ["Cl", "4i", 0.0674, 0, 0.7698], ["Cl", "4i", 0.272, 0, 0.5551], ["Cl", "8j", 0.1864, 0.188, 0.1438]], "relaxed_in": "r²SCAN+rVV10", "starting_structure": "a calculated one from the Alexandria database"}, "values": {"electron_mass_mₑ": "over 50", "electron_masses_by_direction_mₑ": {"along b": "over 50", "at 7° from c": "over 50", "at 7° from the normal to the bc plane": "over 50"}, "electron_density_of_states_mass_mₑ": 15, "effective_density_of_conduction_states_at_300_K_per_cm3": 1.4e+21, "distance_to_the_next_conduction_band_of_its_spin_eV": 0.06, "hole_mass_mₑ": "over 50", "hole_masses_by_direction_mₑ": {"at 5° from [10−1]": "over 50", "along b": "over 50", "at 24° from the normal to the ab plane": "over 50"}, "hole_density_of_states_mass_mₑ": 29, "effective_density_of_valence_states_at_300_K_per_cm3": 3.8e+21, "distance_to_the_next_valence_band_of_its_spin_eV": 0.0}, "ground_state": {"method": "r²SCAN+rVV10", "program": "dft", "energy_above_hull_meV_per_atom": 67, "magnetic_order": "antiferromagnetic"}, "notes_on_the_results": {"notes": ["Electrons: 61 mₑ along b, 96 at 7° from c and 380 at 7° from the normal to the bc plane, with a harmonic mean of 100. Their density-of-states mass, with all bands and valleys, is 14.8 mₑ. At the edge's own wavevector, the next band of its spin lies 0.11 eV higher. Among the states within 0.1 eV of the edge, that vertical distance falls to about 0.06 eV.", "Holes: 1600 mₑ at 5° from [10−1], 2100 along b and 3500 at 24° from the normal to the ab plane, with a harmonic mean of 2200. Their density-of-states mass, with all bands and valleys, is 28.6 mₑ. At the edge's own wavevector, the next band of its spin lies 0.01 eV lower. Among the states within 0.1 eV of the edge, that vertical distance falls to zero.", "The gap of these bands, 0.92 eV, is well under HSE06's, 3.01, so their edges may be other states than the real ones, or have other shapes.", "The magnetic cell is twice as large as the crystal's primitive cell. That folds the bands, so the next band can be the same one, brought from another wavevector.", "The remaining notes are on the crystal's structure and ground state.", "The crystal's relaxation moved far from the starting structure.", "The ground state's moments on protactinium are the spins alone, without the orbital moments that spin–orbit coupling brings. The real moments on protactinium, and their order, may be quite different, or they may vanish.", "In its magnetic order, a distortion shifts atoms by up to 0.09 Å, which is averaged out in the structure that is given."], "on_the_method": {"known_error": "We have no test on magnets or on bands as narrow as its electrons' and holes', whose masses depend strongly on the functional, and whose real carriers often hop as small polarons."}}, "run_times": {"this_property": ["r²SCAN+rVV10 single point with band energies, 5 runs (28 atoms, 64 k-points, spin-polarised): from 76 s (bands at 1 k-point) to 5.5 min (bands at 320 k-points) on 16 vCPUs (Intel Xeon), summing to 15 min.", "BoltzTraP2, band interpolation and Boltzmann transport (28 atoms, 16 bands, 38 irreducible k-points): 4 s on 4 vCPUs (AMD EPYC).", "Together these used 3.9 vCPU-hours."]}}